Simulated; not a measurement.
{"formula": "Ca2MgCu3Sn4", "space_group": "P-4m2", "property": "orbital make-up of the electronic states", "method": {"name": "r²SCAN, with Löwdin's projections of the states", "program": "our DFT code", "known_error": "In our tests on 61 crystals, our DFT code and VASP agreed within 0.05 eV on a centre and 1 point on a share nine times in ten, but another choice of orbitals often changes a share by 10 to 60% of itself, and typically moves a centre by 0.1 eV, or by 0.3 for an early metal's d and 0.7 for a metal's p."}, "notes": ["Our DFT code projects the states on free atoms' orbitals, made orthogonal by Löwdin's method, and our own script averages over energy, so counts and shares are approximate.", "A shell's centre is the mean energy of the middle 80% of its filled states, over all its element's atoms, and its marks are the means around their 10% and 90% points. Its count includes its share of the bonds, so a formally empty shell has one too.", "Energies are from the Fermi level, and states are counted down to −12 eV, or −17 for Sn 5s and Sn 5p. A shell may have gaps between its marks, so its centre is a mean and needn't be a level. Weight in a distant band can pull a mark far out, and the centre too.", "Densities of states are of both spins, and are converged to about 5%, except beside narrow peaks and in dips. Those at the Fermi level are averaged over about 0.1 eV, so beside a steep edge they take in its tail.", "The rest of the states lies in shells that aren't named, such as most elements' outer s, or in no orbital, as between the atoms. Most metals' empty p shells aren't projected on, so their neighbours' counts and shares take in part of that weight.", "The empty d shell of Ca is projected on for the shares, and not for the counts.", "The d shell of Ca is wide enough to take in part of the neighbours' states, so its weight at the Fermi level can be too high.", "These states are calculated without spin–orbit coupling, which would split Sn 5p."], "values": {"filled_shells": {"Cu 3d": {"electrons_per_atom": 9.8, "centre_eV": -3.1, "lower_mark_eV": -3.8, "upper_mark_eV": -2.2}, "Sn 5s": {"electrons_per_atom": 1.6, "centre_eV": -7.39, "lower_mark_eV": -9.8, "upper_mark_eV": -2.6}, "Sn 5p": {"electrons_per_atom": 3.5, "centre_eV": -2.53, "lower_mark_eV": -5.8, "upper_mark_eV": -0.5}}, "states_at_the_fermi_level_per_eV_per_atom": 0.38, "mean_states_per_eV_per_atom_in_ranges_from_the_fermi_level": {"−1.5 to 0 eV": 0.5, "−0.3 to 0 eV": 0.43, "0 to 0.3 eV": 0.3, "0 to 1.5 eV": 0.21}, "shares_at_the_fermi_level_percent": {"Sn 5p": 61, "Ca 3d": 14, "Cu 3d": 10, "Sn 5s": 4, "the rest": 10}, "states_at_the_fermi_level_per_eV_per_atom_of_its_element": {"Ca 3d": 0.27, "Cu 3d": 0.13, "Sn 5s": 0.042, "Sn 5p": 0.59}}, "structure": {"cell": {"a": 4.346, "c": 11.666}, "sites": [["Ca", "2g", 0, 0.5, 0.256], ["Mg", "1a", 0, 0, 0], ["Cu", "1b", 0.5, 0.5, 0], ["Cu", "2g", 0, 0.5, 0.6353], ["Sn", "1c", 0.5, 0.5, 0.5], ["Sn", "1d", 0, 0, 0.5], ["Sn", "2g", 0, 0.5, 0.853]], "relaxed_in": "r²SCAN", "starting_structure": "a calculated one from the Alexandria database"}, "ground_state": {"method": "r²SCAN", "program": "our DFT code", "energy_above_hull_meV_per_atom": 50, "magnetic_order": "none"}, "notes_on_the_results": {"notes": ["Within 1.5 eV of the Fermi level the density of states, per eV and atom and averaged over about 0.1 eV, is highest (0.56) at −1.20 eV. Within 1.5 eV of the Fermi level it is lowest (0.073) at +1.25 eV."]}, "run_times": {"this_property": ["Our DFT code, r²SCAN single point with density of states, 2 runs (10 atoms, 192 k-points, 1,350-point k-mesh for the density of states): 31 s each on 16 vCPUs (AMD EPYC).", "Of these, the runs added for the analysis of the shells (methods run: r²SCAN) used 8.3 vCPU-minutes.", "Of these, the runs added for the analysis of the Fermi level (methods run: r²SCAN) used 8.3 vCPU-minutes.", "A calculation may also rest on runs that weren't added for it."]}}